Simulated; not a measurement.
{"formula": "Rb2PdTe2", "space_group": "Immm", "property": "relaxed structure and formation energy", "method": {"name": "r²SCAN+rVV10", "program": "dft", "known_error": "On compounds with a large volume per atom in our tests, it missed measured formation enthalpies by 0.06 eV per atom and volumes by 1.7% on average. Its competing phases and elements may have used one too. Put on one zero, their energies agreed within 0.13 meV per atom in nine of ten, but about one magnetic run in fifty ended in another state."}, "notes": ["A learned potential took the relaxation's first steps, and DFT finished it. No distortion of lower symmetry was looked for, except any that an order of spins or orbitals brings, so the crystal may be unstable against one.", "The values with spin–orbit coupling rest on a further run, with no atom moved. All the others leave it out.", "The hull is built from a list of measured and predicted phases of these elements, in the same method. Most of those were relaxed by a learned potential and then loosely by DFT, which in a few left the potential's cell as it was.", "In our tests the cohesive energies of 22 transition metals missed by 0.4 eV per atom on average, and a compound carries its elements' errors in proportion.", "The formation energy is relative to bcc Rb, fcc Pd (ferromagnetic in r²SCAN+rVV10, unlike the real metal; the moments lower that metal by about 10 meV per Pd atom) and trigonal Te.", "Our list of phases has no other structure of this formula, so none was compared.", "Without spin–orbit coupling, a narrow gap in r²SCAN+rVV10 of a compound of Sb, Te, Hg or Tl can be too wide as well as too narrow.", "With spin–orbit coupling a gap in r²SCAN+rVV10 is usually too narrow, so it needn't be nearer the real one than the gap without."], "values": {"formation_energy_eV_per_atom": -0.936, "energy_above_hull_meV_per_atom": 0, "cohesive_energy_eV_per_atom": 3.16, "band_gap_eV": 0.81, "gap_is_direct": false, "least_direct_gap_eV": 1.43, "density_g_per_cm3": 5.12, "volume_Å3_per_atom": 34.56, "magnetic_order": "none", "formation_energy_with_spin_orbit_eV_per_atom": -0.929, "band_gap_with_spin_orbit_eV": 0.7, "least_direct_gap_with_spin_orbit_eV": 1.36, "dimensions_of_bonding": 3, "is_polar": false, "nearest_neighbours_Å": {"Pd–Te": 2.66, "Rb–Te": 3.64}, "neighbours": {"Rb": "6 Te (2 at 3.64 and 4 at 3.71 Å)", "Pd": "4 Te at 2.66 Å [PdTe₄ square, angles 82 to 98°]", "Te": "2 Pd at 2.66 Å (98° apart) and 6 Rb (2 at 3.64 and 4 at 3.71 Å)"}, "shortest_distances_of_other_pairs_Å": {"Rb–Pd": 3.78}, "lowest_mixture_of_other_formulas": [{"formula": "Rb5Te3", "space_group": "I4/m", "share_of_atoms": 0.475, "formation_energy_eV_per_atom": -1.175, "structure_is_by_analogy": true}, {"formula": "Rb2Pd3Te4", "space_group": "Fddd", "share_of_atoms": 0.463, "formation_energy_eV_per_atom": -0.709, "structure_is_by_analogy": true}, {"formula": "Pd20Te7", "space_group": "R-3", "share_of_atoms": 0.062, "formation_energy_eV_per_atom": -0.297, "structure_is_from": "the Materials Project"}], "energy_above_that_mixture_meV_per_atom": -31}, "structure": {"cell": {"a": 4.028, "b": 8.082, "c": 10.614}, "sites": [["Rb", "4i", 0, 0, 0.3013], ["Pd", "2b", 0, 0.5, 0.5], ["Te", "4g", 0, 0.2155, 0]], "relaxed_in": "r²SCAN+rVV10", "before_relaxation": {"source": "a calculated one from the Materials Project", "space_group": "Immm", "cell": {"a": 4.058, "b": 8.18, "c": 10.752}, "sites": [["Rb", "4i", 0, 0, 0.3022], ["Pd", "2b", 0, 0.5, 0.5], ["Te", "4g", 0, 0.2126, 0]]}}, "notes_on_the_results": {"notes": ["Through its 4 Te, Pd shares edges with 2 Pd. That count leaves out Rb.", "The relaxed crystal is itself among the listed phases, one from the Materials Project, and the Materials Project or the COD lists a sample in its space group.", "No moments survive from a start with parallel spins.", "The band gap is indirect, from Γ to a point near k = (0.27, 0.51, 0). The least direct gap lies at a point near k = (0.25, 0.5, 0). Here k is in the reciprocal axes of the conventional cell."]}, "run_times": {"relaxation_and_ground_state": ["r²SCAN+rVV10 single point, 3 runs (5 atoms): from 5 s (72 k-points) to 12 s (288 k-points) on 4 vCPUs (AMD EPYC), summing to 27 s.", "r²SCAN+rVV10 relaxation (5 atoms, 72 k-points, 6 steps): 12 s on 4 vCPUs (AMD EPYC).", "r²SCAN+rVV10 single point with band energies, 2 runs (5 atoms, 135 k-points): 7 s (bands at 26 k-points) and 16 s (bands at 149 k-points) on 4 vCPUs (AMD EPYC).", "r²SCAN+rVV10+SOC single point with band energies, 2 runs (5 atoms, 72 k-points): 6 s (bands at 13 k-points) and 7 s (with a search for the band edges over many further k-points) on 16 vCPUs (AMD EPYC).", "Together these used 7.6 vCPU-minutes."]}}